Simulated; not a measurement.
{"formula": "RbPt3", "space_group": "Pmmn", "property": "orbital make-up of the electronic states", "method": {"name": "r²SCAN, with Löwdin's projections of the states", "program": "our DFT code", "known_error": "In our tests on 61 crystals, our DFT code and VASP agreed within 0.05 eV on a centre and 1 point on a share nine times in ten, but another choice of orbitals often changes a share by 10 to 60% of itself, and typically moves a centre by 0.1 eV, or by 0.3 for an early metal's d and 0.7 for a metal's p."}, "notes": ["Our DFT code projects the states on free atoms' orbitals, made orthogonal by Löwdin's method, and our own script averages over energy, so counts and shares are approximate.", "A shell's centre is the mean energy of the middle 80% of its filled states, over all its element's atoms, and its marks are the means around their 10% and 90% points. Its count includes its share of the bonds, so a formally empty shell has one too.", "Energies are from the Fermi level, and states are counted down to −12 eV, or −17 for Rb 4p. A shell may have gaps between its marks, so its centre is a mean and needn't be a level. Weight in a distant band can pull a mark far out, and the centre too.", "Densities of states are of both spins, and are converged to about 5%, except beside narrow peaks and in dips. Those at the Fermi level are averaged over about 0.1 eV, so beside a steep edge they take in its tail.", "The empty d shell of Rb isn't projected on, though those of Ca, Sr and Ba are. So the other atoms' figures take in part of that weight, and can read up to about a fifth higher than they would beside one of those three.", "The rest of the states lies in shells that aren't named, such as most elements' outer s, or in no orbital, as between the atoms. Most metals' empty p shells aren't projected on, so their neighbours' counts and shares take in part of that weight.", "These states are calculated without spin–orbit coupling, which would split Pt 5d and Rb 4p."], "caution": "The crystal's structure or ground state is in some doubt; see the notes after the results.", "structure": {"origin_choice": 2, "cell": {"a": 4.492, "b": 7.753, "c": 6.202}, "sites": [["Rb", "2a", 0.25, 0.25, 0.0583], ["Pt", "2b", 0.25, 0.75, 0.4688], ["Pt", "4e", 0.25, 0.0793, 0.5514]], "relaxed_in": "r²SCAN", "starting_structure": "a calculated one from the Alexandria database"}, "values": {"filled_shells": {"Rb 4p": {"electrons_per_atom": 6.0, "centre_eV": -11.42, "lower_mark_eV": -11.5, "upper_mark_eV": -11.3}, "Pt 5d": {"electrons_per_atom": 9.0, "centre_eV": -2.72, "lower_mark_eV": -5.5, "upper_mark_eV": -0.7}}, "states_at_the_fermi_level_per_eV_per_atom": 0.57, "mean_states_per_eV_per_atom_in_ranges_from_the_fermi_level": {"−1.5 to 0 eV": 1.45, "−0.3 to 0 eV": 0.8, "0 to 0.3 eV": 0.46, "0 to 1.5 eV": 0.39}, "shares_at_the_fermi_level_percent": {"Pt 5d": 87, "the rest": 13}, "states_at_the_fermi_level_per_eV_per_atom_of_its_element": {"Pt 5d": 0.66}}, "ground_state": {"method": "r²SCAN", "program": "our DFT code", "energy_above_hull_meV_per_atom": 37, "magnetic_order": "none"}, "notes_on_the_results": {"notes": ["Within 1.5 eV of the Fermi level the density of states, per eV and atom and averaged over about 0.1 eV, is highest (2.58) at −1.30 eV. It stays above half of that from −1.98 to −0.53 eV, which reaches beyond those 1.5 eV. Within 1.5 eV of the Fermi level it is lowest (0.28) at the upper end of that range.", "The remaining notes are on the crystal's structure and ground state.", "Spin–orbit coupling takes the ground state's density of states at the Fermi level from 0.57 to 0.73 per eV per atom. So large a change may come from a sharp peak, and is then unreliable."]}, "run_times": {"this_property": ["Our DFT code, r²SCAN single point with density of states (8 atoms, 240 k-points, 1,485-point k-mesh for the density of states): 34 s on 16 vCPUs (Intel Xeon)."]}}